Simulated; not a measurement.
{"formula": "Ti2CuZn5", "space_group": "I4/mmm", "property": "optical response and colour of a metal", "method": {"name": "r²SCAN", "program": "dft", "known_error": "In our tests on 21 metals, its reflectance near 633 nm missed the measured one by 4 percentage points in the median, but by 19 to 28 in copper, TiN and AuAl₂, and in an earlier test by 38 in VN."}, "notes": ["The spectrum is that of independent particles, without local fields or spin–orbit coupling. The free electrons' damping isn't calculated, but taken as 0.1 eV. The transitions between bands are smeared by 0.1 eV, and their lifetimes, which would smooth peaks and dips, are left out.", "A reflectance is a flat surface's at normal incidence, and the colour is that of its mirror reflection in daylight. They and ε are means over polarisations. The film is free-standing and has that mean ε, and the sunlight is AM1.5G. The sphere is far smaller than the wavelength, and a value for a range is a mean over photon energy. The dip is the lowest clear local minimum from 390 to 750 nm, and its place is only rough.", "These are the figures of the magnetic order that is given, and can change much with that order. The plasma energy and colour can be far off if the moments are false.", "The lowest plasmon is taken as the first energy at which ε₁ rises through zero with an ε₂ under 2, or under 5 if that zero is sharp. The strongest peak of energy loss can lie far higher. Over 8 eV ε₁ often grazes zero, so the plasmon can be many eV wide, and another zero could have counted. Its energy hasn't been tested against measurement.", "The remaining notes are on the crystal's structure and ground state.", "r²SCAN can give a metal moments that are too large, or that the real one lacks, and can choose the wrong order."], "caution": "The crystal's structure or ground state is in some doubt; see the notes after the results.", "structure": {"cell": {"a": 3.975, "c": 14.394}, "sites": [["Ti", "4e", 0, 0, 0.2489], ["Cu", "2a", 0, 0, 0], ["Zn", "2b", 0, 0, 0.5], ["Zn", "8g", 0, 0.5, 0.1151]], "relaxed_in": "r²SCAN", "starting_structure": "a calculated one from the Alexandria database"}, "values": {"unscreened_plasma_energy_of_free_electrons_eV": 5.78, "least_unscreened_plasma_energy_over_polarisations_eV": 5.26, "polarisation_of_plasmon_and_onset": "across c", "lowest_plasmon_eV": 14.63, "interband_onset_eV": null, "reflectance_percent": {"450 nm": 52, "550 nm": 54, "633 nm": 51, "650 nm": 50}, "permittivity_at_633_nm": {"ε1": 4.0, "ε2": 20}, "dip_in_reflectance": {"wavelength_nm": 660, "reflectance_percent": 50}, "interband_ε2": {"0.5 eV": 29, "0.75 eV": 22, "1 eV": 13, "1.25 eV": 17, "1.5 eV": 20, "2 eV": 20, "3 eV": 16, "5 eV": 12}, "colour_CIELAB": {"L*": 78, "a*": -1, "b*": 1, "C*": 2}, "sunlight_absorbed_by_an_opaque_piece_percent": 42, "daylight_through_a_10_nm_film_percent": 22, "width_of_hyperbolic_range_eV": 0.0, "absorption_of_a_small_sphere_in_water_um2_per_um3": {"400 to 700 nm": 14, "700 to 1350 nm": 6.9}, "mean_interband_ε2_from_800_to_2500_nm": 19}, "ground_state": {"method": "r²SCAN", "program": "dft", "energy_above_hull_meV_per_atom": 51, "magnetic_order": "ferromagnetic", "kind_of_order_is_decided_in_this_method": false}, "notes_on_the_results": {"notes": ["The free electrons' plasma energy is 5.78 eV (6.0 across c and 5.3 along c). The plasmon is given for light polarised across c, where the crystal conducts best. That polarisation's ε₁ first rises through zero at 1.66 eV, but with an ε₂ of 19 that is too damped to count as a plasmon. The lowest zero that is sharp, or has little loss, is the plasmon at 14.63 eV.", "Up to 8 eV, the mean ε₂ of the transitions between bands has local peaks of 21 at 2.1 eV and 18 at 4.7 eV. For light polarised across c, the ε₂ of the transitions between bands is already over 1 at 0.3 eV, the lowest energy that is looked at, so no onset is given. A clear window, in which it stays under 1 just above the plasmon, is looked for only where the plasmon lies under 5 eV.", "The absorption of a small sphere of it in water has no strong, clear peak between 0.5 and 5 eV, but rises to 37 μm² per μm³ by 5 eV. The sphere's plasmon needs ε₁ near −3.5 and a small ε₂.", "From 3.78 eV to 4.58 eV, ε₁ is negative for one polarisation and positive for another, and that is the widest of several such stretches. But to count as hyperbolic it has to be larger in size than ε₂ in both, and no such range is 0.05 eV wide. Within that stretch it comes nearest at 4.12 eV, where ε is 1.2 + 13i across c and −1.5 + 13i along c.", "The remaining notes are on the crystal's structure and ground state.", "The magnetic order is undecided, since the lowest states are too close to rank with confidence."]}, "run_times": {"this_property": ["r²SCAN single point with independent-particle optics (8 atoms, 1,152 k-points, 100 bands, k·p interpolation between the k-points, spin-polarised): 68 s on 16 vCPUs (AMD EPYC)."]}}